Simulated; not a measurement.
{"formula": "Ag2InSiTe4", "space_group": "Fmm2", "property": "electric field gradients and quadrupole couplings", "method": {"name": "r²SCAN+rVV10", "program": "dft", "known_error": "In our tests on 74 crystals, 83 quadrupole couplings of various elements lay typically 10% from the measured ones, and within 25% four times in five, though small ones can be far off."}, "notes": ["The gradients are for atoms at rest. Vzz is the tensor's principal value of largest size. A coupling is the size of eQVzz/h, for the isotope's tabulated quadrupole moment Q (Stone, IAEA, INDC(NDS)-0833, 2021). A site's number counts its element's sites in the structure's order.", "Spin–orbit coupling is left out, which can move the gradients at and beside In and Te. In our tests it moved some heavy elements' by next to nothing, and Bi's in Bi₂Se₃ by over half."], "caution": "Some of these results are doubtful; see the notes after them.", "values": {"sites": {"Ag": {"Vzz_1e21_V_per_m2": 1.76, "asymmetry": 0.25}, "In": {"Vzz_1e21_V_per_m2": -4.47, "asymmetry": 0.65, "Vzz_axis": "along b", "isotope": "115In", "quadrupole_coupling_size_MHz": 83.5, "highest_NQR_line_MHz": 13.4}, "Si": {"Vzz_1e21_V_per_m2": -0.77, "asymmetry": 0.45}, "Te1": {"Vzz_1e21_V_per_m2": 45.3, "asymmetry": 0.53}, "Te2": {"Vzz_1e21_V_per_m2": 32.5, "asymmetry": 0.49}}}, "structure": {"cell": {"a": 8.727, "b": 9.669, "c": 11.945}, "sites": [["Ag", "8b", 0.25, 0.25, 0], ["In", "4a", 0, 0, 0.2359], ["Si", "4a", 0, 0, 0.759], ["Te", "8c", 0, 0.2199, 0.6432], ["Te", "8d", 0.2317, 0, 0.8893]], "relaxed_in": "r²SCAN+rVV10", "starting_structure": "a calculated one from the Alexandria database"}, "ground_state": {"method": "r²SCAN+rVV10", "program": "dft", "energy_above_hull_meV_per_atom": 106, "magnetic_order": "none"}, "notes_on_the_results": {"notes": ["By Löwdin's projections, In's p orbital along the axis of Vzz holds 0.56 electrons, and the two across it 0.50 each on average. These counts move charge from anions to cations, so they compare only between sites with like neighbours, and to about 0.03 electron. In our tests an imbalance of under 0.2 electron followed the gradient poorly.", "At Ag, Si, Te1 and Te2, a coarser mesh of k-points may change the gradient by up to a quarter, or by 0.04 × 10²¹ V/m² where it is small."]}, "run_times": {"this_property": ["r²SCAN+rVV10 single point with electric field gradients, 2 runs (8 atoms): 18 s (800 k-points) and 32 s (1,600 k-points) on 16 vCPUs (AMD EPYC).", "r²SCAN+rVV10 single point (8 atoms, 432 k-points): 23 s on 16 vCPUs (AMD EPYC).", "Together these used 19 vCPU-minutes."]}}